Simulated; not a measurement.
{"film": "amorphous In–Ga–Zn oxide (In:Ga:Zn = 1:1:4)", "defect": "an oxygen vacancy", "method": "Plane-wave PAW DFT in VASP 6.6.1, with the potentials In_d, Ga_d_GW, Zn, O and H, at 450 eV, in a periodic amorphous cell of about 72 metal atoms, made self-consistent at the one k-point (¼, ¼, ¼). Each run begins with a rough one in PBEsol, which in a charged cell gives a BRMIX warning, as it starts from neutral atoms. Every run is a single point at a structure that r²SCAN relaxed in our DFT code, in a cell that a learned potential had quenched. A defect's structure is a minimum from a search about one site. It needn't be the lowest there, nor its charge the stable one. The cell has one defect for about 100 O, and a uniform background cancels any charge. Its O are matched to the perfect film's by the least movement, which also names any vacant site, and a distance from the defect is from the nearest of that site and its H. r²SCAN and LAK are meta-GGAs, and HSE06 is a screened hybrid. A hyperfine coupling, as ESR or ENDOR sees it, is between the cell's one unpaired electron and a nucleus, with the atoms at rest, scalar relativity and no spin–orbit coupling. It has an isotropic (Fermi contact) part and a dipolar one, and its principal values include both. The core's polarisation is included for O, and left out for the metals. The nuclear g-factors are 5.586 for ¹H, −0.758 for ¹⁷O, 1.231 for ¹¹⁵In, 1.344 for ⁶⁹Ga and 0.350 for ⁶⁷Zn, from PySCF's table. An atom's spin is that within its own sphere, so the atoms' spins add up to less than one, and H's small sphere holds only about 37% of a neutral H atom's. The spread is the share of the atoms over which the spin lies, by the participation ratio of their spins' sizes. The pattern's standard deviation is that in field of all the ESR lines together, resolved splittings included, from the couplings of all the cell's In, Ga and H, taken as those isotopes, over all directions, at a g of 2 and in a much greater field. It isn't one line's width, and where one nucleus gives most of it, ESR may see separate lines. In, Ga and Zn count as bonded to O within 2.65, 2.35 and 2.5 Å, and to H within 2.45, 2.2 and 2.25, and H to O within 1.3.", "film's_making": "The film is modelled by 6 cubic, periodic and stoichiometric cells of 156 atoms, with no surface and no hydrogen of their own. A learned potential cooled each from a melt, at 10 K/ps from 1,900 to 700 K, at no pressure. 2 more of this film's cells were dropped for beginning to crystallise. r²SCAN relaxed the cells to zero pressure, though a cube keeps a shear stress of about 1 GPa, and aged them: it put a vacancy (neutral, and +2) or a proton at each O, or a hydride beside each metal atom, relaxed, undid that and relaxed again, and kept any form that was over 0.04 eV lower with no O–O or metal–metal bond. A wider search can still find lower ones. A sputtered or ALD film isn't made so, and its structure may differ.", "known_errors": "Such a form is almost never the stable one, and many sites have none. Of about 2,100, 99% lay over the mean of the two neighbouring charges in HSE06, and a neutral H atom by 1.7 to 3.2 eV. In eight small radicals in r²SCAN, each element's largest principal values were on average within 3% of those of PySCF with all electrons. In another, whose spin lies in a p orbital of O, r²SCAN's isotropic part there was 50% too large, and HSE06's 4%. At a Zn with spin in its d shell, the core's term that is left out can exceed the isotropic coupling. In six defects' cells in r²SCAN, four k-points moved the largest isotropic coupling by at most 3%, though in three the gap closed, so a larger cell, which wasn't tried, might not hold the electron so. LAK's and HSE06's values are at r²SCAN's structure, and would differ at their own. No second code has repeated a film.", "lab_check": "Against the largest principal values at ten nuclei, of interstitial Zn in ZnSe, H in CaF₂, muonium in MgO and the radicals ZnH, GaO and InO, HSE06's median miss was 5%, with eight within 30%, which passes our bars of 15% and three quarters. r²SCAN's was 5%, and LAK's 6%. But the only Ga and In among them, in GaO and InO, were 46 and 68% too small in HSE06, 30 and 44% in r²SCAN, and 10 and 12% in LAK. We found no measured coupling of a vacancy, or in a film.", "series": "Hyperfine couplings: oxygen vacancies in amorphous In–Ga–Zn oxide (In:Ga:Zn = 1:1:4)", "cell": {"name": "cell 1, site 131", "atoms_with_no_defect": "In12 Ga12 Zn48 O84", "side_Å": 12.49, "film's_density_g/cm³": 5.7}, "charge": "+1", "metals_about_the_vacant_site_in_the_perfect_film": "Zn4", "atoms_within_4_Å_of_the_defect_or_described_below,_by_their_numbers_in_this_cell,_xyz_in_Å": "the vacant site: 0.00 0.00 0.00; Zn 33: -1.03 -1.69 -0.21; Zn 24: -1.56 0.56 1.26; Zn 70: 0.43 1.35 -1.74; O 113: 0.59 -2.76 -0.57; O 89: -1.18 2.47 1.40; O 126: 1.70 2.50 -0.80; O 97: 1.57 0.15 -2.71; O 143: 1.62 1.70 2.17; Zn 26: 0.72 2.97 0.94; O 149: -1.22 2.30 -1.94; O 87: -1.15 0.03 3.09; Zn 55: 3.00 0.81 1.20; O 88: -1.49 -2.72 1.39; In 10: 1.87 -1.89 -2.29; O 108: -3.42 0.35 0.73; O 90: -2.51 -2.04 -1.39; O 106: 3.49 0.04 -0.49; Zn 27: -1.69 3.23 -0.30; Zn 63: 0.61 0.87 3.55; Zn 64: 3.11 1.38 -1.79; O 72: 3.08 -1.06 2.05; Zn 57: -1.26 -1.90 3.16; In 2: -3.53 -3.97 -1.61; In 6: 0.15 -4.48 -1.91", "electrons": "one more than O²⁻, OH⁻, H⁻ and H₂ need", "spin's_spread": {"r²SCAN": 0.075, "LAK": 0.073, "HSE06": 0.059}, "atom_with_the_most_spin_in_its_sphere": {"r²SCAN": "Zn 33", "LAK": "Zn 33", "HSE06": "Zn 33"}, "nuclei,_which_are_any_H_and_the_atoms_with_the_most_spin_or_contact_density": [{"nucleus": "⁶⁷Zn of atom 33", "neighbours": "O at 1.92, 1.96 and 1.98 Å; nearest metal Zn at 2.74 Å", "from_the_defect_Å": 1.99, "in_the_perfect_film": "O at 1.94, 1.97, 1.97 and 1.99 Å; nearest metal Zn at 2.85 Å", "moved_from_there_Å": 0.17, "spin_in_s,_p_and_d": {"r²SCAN": "0.051 0.054 0.003", "LAK": "0.053 0.057 0.002", "HSE06": "0.055 0.056 0.003"}, "isotropic_coupling_MHz": {"r²SCAN": 229, "LAK": 230, "HSE06": 239}, "principal_values_MHz": {"r²SCAN": [218, 220, 248], "LAK": [218, 220, 250], "HSE06": [228, 230, 259]}}, {"nucleus": "⁶⁷Zn of atom 24", "neighbours": "O at 1.94, 1.95 and 1.95 Å; nearest metal Zn at 2.74 Å", "from_the_defect_Å": 2.08, "in_the_perfect_film": "O at 1.95, 1.97, 1.98 and 1.99 Å; nearest metal Zn at 2.85 Å", "moved_from_there_Å": 0.14, "spin_in_s,_p_and_d": {"r²SCAN": "0.037 0.045 0.009", "LAK": "0.038 0.047 0.008", "HSE06": "0.041 0.047 0.008"}, "isotropic_coupling_MHz": {"r²SCAN": 165, "LAK": 162, "HSE06": 177}, "principal_values_MHz": {"r²SCAN": [155, 157, 182], "LAK": [151, 154, 181], "HSE06": [167, 169, 195]}}, {"nucleus": "¹⁷O of atom 108", "neighbours_(and_how_many_O_each_metal_has)": "Zn at 1.95 Å (3 O), Zn at 1.95 Å (4 O), Zn at 1.96 Å (4 O), Zn at 2.18 Å (5 O)", "from_the_defect_Å": 3.51, "in_the_perfect_film": "Zn at 1.93 Å (4 O), Zn at 1.95 Å (4 O), Zn at 1.98 Å (4 O), Zn at 2.25 Å (5 O)", "moved_from_there_Å": 0.09, "spin_in_s,_p_and_d": {"r²SCAN": "0.004 0.042 0.000", "LAK": "0.004 0.044 0.000", "HSE06": "0.005 0.040 0.000"}, "isotropic_coupling_MHz": {"r²SCAN": -37.6, "LAK": -39.8, "HSE06": -39.3}, "principal_values_MHz": {"r²SCAN": [-29.3, -29.4, -54.0], "LAK": [-31.7, -32.0, -55.8], "HSE06": [-31.2, -31.5, -55.3]}}, {"nucleus": "¹⁷O of atom 90", "neighbours_(and_how_many_O_each_metal_has)": "Zn at 1.92 Å (3 O), Zn at 1.98 Å (4 O), Zn at 2.02 Å (4 O), In at 2.20 Å (6 O)", "from_the_defect_Å": 3.52, "in_the_perfect_film": "Zn at 1.94 Å (4 O), Zn at 1.99 Å (4 O), Zn at 2.01 Å (4 O), In at 2.20 Å (6 O)", "moved_from_there_Å": 0.08, "spin_in_s,_p_and_d": {"r²SCAN": "0.003 0.027 0.000", "LAK": "0.003 0.029 0.000", "HSE06": "0.003 0.025 0.000"}, "isotropic_coupling_MHz": {"r²SCAN": -22.5, "LAK": -23.9, "HSE06": -23.9}, "principal_values_MHz": {"r²SCAN": [-17.0, -17.2, -33.4], "LAK": [-18.3, -18.4, -35.0], "HSE06": [-18.6, -18.8, -34.4]}}, {"nucleus": "¹¹⁵In of atom 2", "neighbours": "O at 2.16, 2.16, 2.20, 2.22, 2.23 and 2.31 Å; nearest metal Zn at 3.05 Å", "from_the_defect_Å": 5.56, "in_the_perfect_film": "O at 2.15, 2.16, 2.20, 2.22, 2.27 and 2.32 Å; nearest metal Zn at 3.02 Å", "moved_from_there_Å": 0.06, "spin_in_s,_p_and_d": {"r²SCAN": "0.003 0.001 0.001", "LAK": "0.003 0.001 0.001", "HSE06": "0.003 0.001 0.001"}, "isotropic_coupling_MHz": {"r²SCAN": 85.8, "LAK": 72.5, "HSE06": 75.5}, "principal_values_MHz": {"r²SCAN": [83.9, 84.1, 89.5], "LAK": [70.4, 70.6, 76.6], "HSE06": [73.5, 73.7, 79.2]}}, {"nucleus": "¹¹⁵In of atom 6", "neighbours": "O at 2.07, 2.08, 2.18, 2.19 and 2.23 Å; nearest metal Zn at 2.98 Å", "from_the_defect_Å": 4.87, "in_the_perfect_film": "O at 2.06, 2.09, 2.18, 2.18 and 2.18 Å; nearest metal Zn at 3.04 Å", "moved_from_there_Å": 0.07, "spin_in_s,_p_and_d": {"r²SCAN": "0.002 0.001 0.000", "LAK": "0.002 0.001 0.001", "HSE06": "0.002 0.001 0.000"}, "isotropic_coupling_MHz": {"r²SCAN": 71.3, "LAK": 55.8, "HSE06": 57.8}, "principal_values_MHz": {"r²SCAN": [69.6, 69.9, 74.4], "LAK": [53.9, 54.2, 59.3], "HSE06": [56.2, 56.4, 60.8]}}], "ESR_pattern's_standard_deviation_mT": {"whole": {"r²SCAN": 13.2, "LAK": 10.4, "HSE06": 11.2}, "without_the_nucleus_that_adds_most": {"r²SCAN": 9.8, "LAK": 7.3, "HSE06": 8.1}}, "run_times": ["r²SCAN single point with spin, and hyperfine couplings, in VASP (155 atoms): 1,508 s on 16 vCPUs (AMD EPYC).", "LAK single point with spin, and hyperfine couplings, in VASP (155 atoms): 1,640 s on 16 vCPUs (AMD EPYC).", "HSE06 single point with spin, and hyperfine couplings, in VASP (155 atoms): 4,142 s on 32 vCPUs (AMD EPYC)."]}